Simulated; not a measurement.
{"formula": "Sr2CoNbO6", "space_group": "Fm-3m", "property": "effective masses", "method": {"name": "r²SCAN+U without spin–orbit coupling or phonons, as the bare bands' conductivity masses, averaged over each edge's carriers at 300 K", "program": "The DFT code and BoltzTraP2 26.3.1"}, "notes": ["The distance to the next band is the least at one k-point, among the states within 0.1 eV of the edge.", "The remaining notes are on the crystal's structure and ground state.", "In a compound of low-spin Fe, Co or Ni without moments, the gap in r²SCAN+U can be too wide as well as too narrow."], "caution": "Some of these results are doubtful; see the notes after them.", "structure": {"cell": {"a": 7.771}, "sites": [["Sr", "8c", 0.25, 0.25, 0.25], ["Co", "4a", 0, 0, 0], ["Nb", "4b", 0.5, 0.5, 0.5], ["O", "24e", 0.2462, 0, 0]], "relaxed_in": "r²SCAN+U (U = 2.3 eV on Co)", "starting_structure": "a calculated one from the Materials Project"}, "values": {"electron_mass_mₑ": 0.62, "electron_density_of_states_mass_mₑ": 4.9, "effective_density_of_conduction_states_at_300_K_per_cm3": 2.7e+20, "conduction_bottom_at": "Γ", "distance_to_the_next_conduction_band_eV": 0.0, "hole_mass_mₑ": 4.0, "hole_density_of_states_mass_mₑ": 17, "effective_density_of_valence_states_at_300_K_per_cm3": 1.7e+21, "valence_top_at": "X", "distance_to_the_next_valence_band_eV": 0.0}, "ground_state": {"method": "r²SCAN+U", "program": "dft", "energy_above_hull_meV_per_atom": 0, "magnetic_order": "none"}, "notes_on_the_results": {"notes": ["The conduction band comes within 0.02 eV of its bottom at X too.", "Two bands meet at the conduction bottom, to within 5 meV.", "The valence band comes within 0.02 eV of its top at X too.", "Two bands meet at the valence top, to within 5 meV.", "The remaining notes are on the crystal's structure and ground state.", "The crystal's relaxation began in space group I4/mmm with 10 atoms in the primitive cell, and ended within 0.03 Å of the higher symmetry of space group Fm-3m."], "on_the_method": {"known_error": "We have no test on bands as narrow as its holes', whose masses depend strongly on the functional and the U, and whose real carriers often hop as small polarons."}}, "run_times": {"this_property": ["r²SCAN+U single point with band energies, 2 runs (10 atoms, 7×7×7 k-mesh): 10 s (bands at 1 k-point) and 11 s (bands at 50 k-points) on 4 vCPUs (AMD EPYC).", "r²SCAN+U single point with band energies, 5 runs (10 atoms, 7×7×7 k-mesh): from 7 s (bands at 247 k-points) to 12 s (bands at 320 k-points) on 16 vCPUs (AMD EPYC), summing to 50 s.", "BoltzTraP2, band interpolation and Boltzmann transport (10 atoms, 5 bands, 786 irreducible k-points): 33 s on 4 vCPUs (AMD EPYC).", "Together these used 17 vCPU-minutes."]}}